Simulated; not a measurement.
{"formula": "Ni3Al", "space_group": "Pmmn", "property": "magnetic ground state among collinear orders", "method": {"name": "r²SCAN", "program": "dft", "known_error": "On metals of V to Ni other than oxides and halides in our tests, it told rightly whether a magnet has a net moment or is an antiferromagnet in 82 of 96, made strong magnets' net moments 14% too large on average, and gave moments to 13 of 22 that have no magnetic order. Its competing phases and elements may have used any of our builds. Put on one zero, their energies agreed within 0.13 meV per atom in nine of ten, but about one magnetic run in fifty ended in another state."}, "notes": ["The moments are spins alone, and a site's is that within a sphere whose radius is about 0.4 of its atom's shortest bond.", "A label such as Ni1 counts that element's sites, in the structure's order.", "Plain r²SCAN's moments in the antiferromagnetic metals that we tested were about right where the measured ones are large, but 1 to 2 μB too high where those are about 2 μB or less. Plain r²SCAN also gives moments, small or large, to many metals that have no magnetic order."], "caution": "Some of these results are doubtful; see the notes after them.", "values": {"magnetic_order": "antiferromagnetic", "kind_of_order_is_decided_in_this_method": false, "net_moment_μB_per_formula_unit": 0.0, "site_moments_μB": {"Ni1": [0.31, -0.31], "Ni2": [0.27, -0.27]}, "list_of_orders": [{"order": "the ground state's order (spins opposed in all of the Ni1–Ni2 pairs at 2.54 Å and all of the Ni1–Ni1 pairs at 3.59 Å)", "energy_meV_per_magnetic_atom": -1.7}, {"order": "parallel spins", "energy_meV_per_magnetic_atom": 0}, {"order": "spins opposed in all of the Ni1–Ni1 pairs at 3.59 Å (0.2 μB on only 1/3 of the Ni)", "energy_meV_per_magnetic_atom": 4.0}]}, "measured": ["Measured on AlNi3 (Pm-3m): net moment 0.0563 μB/atom (at a low temperature).", "Measured on Ni3Al (L12, Pm-3m): saturation moment per atom 0.0575 μB.", "Measured on Ni3Al (Pm-3m): saturation moment per atom 0.0563 μB (magnetization measurement)."], "structure": {"origin_choice": 2, "cell": {"a": 4.049, "b": 5.065, "c": 4.295}, "sites": [["Ni", "2a", 0.25, 0.25, 0.1826], ["Ni", "4e", 0.25, 0.5032, 0.6723], ["Al", "2b", 0.25, 0.75, 0.1725]], "relaxed_in": "r²SCAN", "starting_structure": "a calculated one from the Alexandria database"}, "ground_state": {"method": "r²SCAN", "program": "dft", "energy_above_hull_meV_per_atom": 46}, "notes_on_the_results": {"notes": ["By their coarse meshes of k-points, the list's energies can be several meV off.", "The crystal lies 46 meV per atom above another structure of this formula, one from the Materials Project in space group Pm-3m.", "The magnetic order is undecided, since the lowest states are too close to rank with confidence. One of them has a net moment of 0.6 μB per formula unit, and the values are for another. Spins are parallel out to 2.51 Å, and opposed in all of the Ni1–Ni2 pairs at 2.54 Å and in none of the Ni2–Ni2 pairs at 2.57 Å. DFT often gives a metal weak moments that the real one lacks, so this one's may not be real.", "This is the lowest state found from 28 collinear starts. The list's distances and energies, per Ni, are from rougher runs with fewer k-points, on the structure relaxed from parallel spins. With the two compared states relaxed and with the full k-points, this state lies 2.1 meV per Ni below parallel spins. The list leaves out the state without moments, which lies at +4.7."]}}